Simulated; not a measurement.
{"formula": "MnNi4Ga", "space_group": "C2/m", "property": "orbital make-up of the electronic states", "method": {"name": "r²SCAN, with Löwdin's projections of the states", "program": "our DFT code", "known_error": "In our tests on 61 crystals, our DFT code and VASP agreed within 0.05 eV on a centre and 1 point on a share nine times in ten, but another choice of orbitals often changes a share by 10 to 60% of itself, and typically moves a centre by 0.1 eV, or by 0.3 for an early metal's d and 0.7 for a metal's p."}, "notes": ["Our DFT code projects the states on free atoms' orbitals, made orthogonal by Löwdin's method, and our own script averages over energy, so counts and shares are approximate.", "A shell's centre is the mean energy of the middle 80% of its filled states, over all its element's atoms, and its marks are the means around their 10% and 90% points. Its count includes its share of the bonds, so a formally empty shell has one too.", "Energies are from the Fermi level, and states are counted down to −12 eV, or −17 for Ga 4s and Ga 4p. A shell may have gaps between its marks, so its centre is a mean and needn't be a level. Weight in a distant band can pull a mark far out, and the centre too.", "Densities of states are of both spins, and are converged to about 5%, except beside narrow peaks and in dips. Those at the Fermi level are averaged over about 0.1 eV, so beside a steep edge they take in its tail.", "The rest of the states lies in shells that aren't named, such as most elements' outer s, or in no orbital, as between the atoms. Most metals' empty p shells aren't projected on, so their neighbours' counts and shares take in part of that weight.", "The remaining notes are on the crystal's structure and ground state.", "r²SCAN can give a metal moments that are too large, or that the real one lacks, and can choose the wrong order."], "structure": {"cell": {"a": 4.283, "b": 7.699, "c": 4.287, "beta": 105.47}, "sites": [["Mn", "2a", 0, 0, 0], ["Ni", "4g", 0, 0.3328, 0], ["Ni", "4h", 0, 0.1675, 0.5], ["Ga", "2d", 0, 0.5, 0.5]], "relaxed_in": "r²SCAN", "starting_structure": "a calculated one from the Alexandria database"}, "values": {"filled_shells": {"Mn 3d": {"electrons_per_atom": 5.6, "centre_eV": -2.86, "lower_mark_eV": -4.6, "upper_mark_eV": -0.9}, "Ni 3d": {"electrons_per_atom": 8.9, "centre_eV": -1.84, "lower_mark_eV": -3.6, "upper_mark_eV": -0.5}, "Ga 4s": {"electrons_per_atom": 1.3, "centre_eV": -7.8, "lower_mark_eV": -9.5, "upper_mark_eV": -3.6}, "Ga 4p": {"electrons_per_atom": 2.8, "centre_eV": -4.14, "lower_mark_eV": -6.5, "upper_mark_eV": -1.4}}, "states_at_the_fermi_level_per_eV_per_atom": 0.67, "mean_states_per_eV_per_atom_in_ranges_from_the_fermi_level": {"−1.5 to 0 eV": 1.86, "−0.3 to 0 eV": 1.01, "0 to 0.3 eV": 0.52, "0 to 1.5 eV": 0.51}, "shares_at_the_fermi_level_percent": {"Ni 3d": 74, "Mn 3d": 11, "Ga 4p": 5, "Ga 4s": 1, "the rest": 9}, "states_at_the_fermi_level_per_eV_per_atom_of_its_element": {"Mn 3d": 0.44, "Ni 3d": 0.74, "Ga 4s": 0.053, "Ga 4p": 0.22}}, "ground_state": {"method": "r²SCAN", "program": "our DFT code", "energy_above_hull_meV_per_atom": 79, "magnetic_order": "antiferromagnetic"}, "notes_on_the_results": {"notes": ["Within 1.5 eV of the Fermi level the density of states, per eV and atom and averaged over about 0.1 eV, is highest (2.52) at −0.65 eV. Within 1.5 eV of the Fermi level it is lowest (0.37) at the upper end of that range."]}, "run_times": {"this_property": ["Our DFT code, r²SCAN single point with density of states (12 atoms, 405 k-points, 2,304-point k-mesh for the density of states, spin-polarised): 1.8 min on 16 vCPUs (Intel Xeon)."]}}